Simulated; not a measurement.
{"formula": "KBr", "space_group": "Fm-3m", "property": "relaxed structure and ground state", "method": {"name": "PBE0", "program": "dft", "in_general": "The crystal is relaxed with density functional theory in a plane-wave PAW code, using PBE0, a hybrid functional with a quarter of exact exchange, with spin. DFT starts from a learned potential's guess (PET-MAD or PET-OMat) where that lies near the starting structure, and from the starting structure too where the guess goes far. A few collinear magnetic orders are tried wherever a moment survives, and the relaxation keeps the starting symmetry unless such an order lowers it. All this is at 0 K, for perfectly ordered crystals, without zero-point energy, spin–orbit coupling, a Hubbard U or long-range dispersion forces. Here r²SCAN relaxes each crystal first and searches its magnetic orders. PBE0 then relaxes it again on a coarser k-mesh, and its energy is corrected to the usual mesh by the change that r²SCAN shows between the two. In HSE06, where we tested it, that leaves an error of about 2 meV per atom in an insulator, and up to 20 in a metal. Where both functionals give a crystal no moments and a gap of over 0.15 eV, and r²SCAN shows that the coarser mesh displaces its structure, that is corrected in the same way."}, "structure": {"cell": {"a": 6.661}, "sites": [["K", "4a", 0, 0, 0], ["Br", "4b", 0.5, 0.5, 0.5]], "relaxed_in": "PBE0", "starting_structure": "a measured one from the Crystallography Open Database", "before_relaxation": {"space_group": "Fm-3m", "cell": {"a": 6.585}, "sites": [["K", "4a", 0, 0, 0], ["Br", "4b", 0.5, 0.5, 0.5]]}}, "values": {"volume_Å3_per_atom": 36.95, "density_g_per_cm3": 2.67, "formation_energy_eV_per_atom": -1.908, "band_gap_eV": 6.24, "least_direct_gap_eV": 6.24, "magnetic_order": "none"}, "measured": ["Measured at an unlisted temperature: a = 6.600 Å (Wyckoff, Crystal Structures, volume 1, 1963; COD 9008650). The relaxed volume is 2.8% larger.", "The calculation began from the structure of COD 9009734 (the Crystallography Open Database).", "That cell is probably in kX units, and so 0.2% too short, which makes its volume 0.6% too small."], "notes_on_the_results": {"notes": ["Relaxed KBr: space group Fm-3m, 2 atoms in the primitive cell, 36.95 Å³ per atom, 2.67 g/cm³", "Neighbours: K has 6 Br at 3.33 Å [KBr₆ octahedron]. Br has 6 K at 3.33 Å.", "Formation energy: −1.908 eV per atom, from bcc K (space group Im-3m) and solid Br₂ (space group Cmce).", "Magnetism: no moments.", "r²SCAN had relaxed the crystal to 36.09 Å³ per atom.", "Band gap (PBE0): 6.24 eV, direct, at Γ. On this structure r²SCAN's gap is 5.00 eV, and direct."]}, "run_times": {"this_calculation": ["r²SCAN single point, 3 runs (2 atoms): from 1 s (5×5×5 k-mesh, spin-polarised) to 2 s (8×8×8 k-mesh) on 4 vCPUs, summing to 4 s.", "r²SCAN relaxation, 2 runs (2 atoms): 2 s (5×5×5 k-mesh, 4 steps) and 2 s (8×8×8 k-mesh, 2 steps) on 4 vCPUs.", "PBE0 relaxation (2 atoms, 4×4×4 k-mesh, 4 steps): 14 s on 16 vCPUs (Intel Xeon).", "r²SCAN single point with band energies, 2 runs (2 atoms, 5×5×5 k-mesh): 1 s (bands at 2 k-points) and 3 s (bands at 47 k-points) on 4 vCPUs (Intel Xeon).", "PBE0 single point (2 atoms, 4×4×4 k-mesh): 4 s on 16 vCPUs (Intel Xeon).", "Together these used 5.6 vCPU-minutes."]}}